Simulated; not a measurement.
{"formula": "Hf4MnIr3", "space_group": "I4/mmm", "property": "Bader charges", "method": {"name": "r²SCAN, with Bader's analysis of the density", "program": "our DFT code", "known_error": "In our tests on over 100 crystals, our DFT code's and VASP's mean charges of an element differed by 0.01 e in the median, and by about 0.3 e at most, in perchlorates, where our DFT code's match a calculation with all the electrons."}, "notes": ["Sites are numbered by element in the order of the structure's list, and are given only where an element's atoms differ by 0.05 e or more.", "A Bader charge is not an oxidation state: in a salt it's usually smaller, and in an alloy it also counts how the atoms share the space.", "Our own script averages the atoms' charges, and gives any maximum of the density on a bond between two like atoms of a non-metal or metalloid to those atoms.", "Electrons between the atoms, as in an electride, count as an atom's unless the density has a maximum there.", "The values leave out spin–orbit coupling."], "values": {"mean_charges_e": {"Hf": 1.66, "Mn": -0.56, "Ir": -2.03}, "charges_of_unlike_sites_e": {"Ir1": -2.42, "Ir2": -1.83}, "mean_basin_volumes_Å3": {"Hf": 12.7, "Mn": 15.2, "Ir": 23.5}}, "structure": {"cell": {"a": 4.507, "c": 13.413}, "sites": [["Hf", "8g", 0, 0.5, 0.1221], ["Mn", "2a", 0, 0, 0], ["Ir", "2b", 0, 0, 0.5], ["Ir", "4e", 0, 0, 0.2381]], "relaxed_in": "r²SCAN", "starting_structure": "a calculated one from the Alexandria database"}, "ground_state": {"method": "r²SCAN", "program": "our DFT code", "energy_above_hull_meV_per_atom": 68, "magnetic_order": "none"}, "run_times": {"this_property": ["Our DFT code, r²SCAN single point with Bader charges (8 atoms, 800 k-points): 27 s on 4 vCPUs (AMD EPYC)."]}}